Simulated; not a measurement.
{"formula": "YbCo5P3", "space_group": "Pnma", "property": "electric field gradients and quadrupole couplings", "method": {"name": "r²SCAN", "program": "dft", "known_error": "In our tests on 74 crystals, none a known magnet or with a U, 83 quadrupole couplings lay typically 10% from the measured ones, but small ones can be far off, and in four salts with nearly degenerate d orbitals Fe's Mössbauer splittings were mostly 1.6 to 3 times too large."}, "notes": ["The gradients are for atoms at rest. Vzz is the tensor's principal value of largest size. A coupling is the size of eQVzz/h, for the isotope's tabulated quadrupole moment Q (Stone, IAEA, INDC(NDS)-0833, 2021). A site's number counts its element's sites in the structure's order.", "Spin–orbit coupling is left out, which can move the gradients at and beside Yb. In our tests it moved some heavy elements' by next to nothing, and Bi's in Bi₂Se₃ by over half.", "The gradients are those of the magnetic state, whose order, uneven filling of the orbitals or slight distortion can give a site a gradient or an asymmetry that the structure's symmetry forbids. Where it makes a site's atoms differ, the largest is given. An NQR line leaves out the hyperfine field of that order, which would split it.", "The remaining notes are on the crystal's structure and ground state.", "r²SCAN binds trivalent Yb too weakly, by about 0.6 eV for each Yb atom beyond its usual error, and divalent YbCl₂ by 0.4, in our tests against measurement. It also puts Yb's filled 4f levels too high, which narrows the gap of a compound of divalent Yb or closes it.", "r²SCAN can give a metal moments that are too large, or that the real one lacks, and can choose the wrong order."], "caution": "Some of these results are doubtful; see the notes after them.", "values": {"sites": {"Yb": {"Vzz_1e21_V_per_m2": null}, "Co1": {"Vzz_1e21_V_per_m2": 1.03, "asymmetry": 0.71, "Vzz_axis": "at 60° to its shortest bond (to P)", "isotope": "59Co", "quadrupole_coupling_size_MHz": 10.5, "highest_NQR_line_MHz": 2.12}, "Co2": {"Vzz_1e21_V_per_m2": -1.16, "asymmetry": 0.35, "Vzz_axis": "at 60° to its shortest bond (to P)", "isotope": "59Co", "quadrupole_coupling_size_MHz": 11.8, "highest_NQR_line_MHz": 2.5}, "Co3": {"Vzz_1e21_V_per_m2": 1.53, "asymmetry": 0.62, "Vzz_axis": "along b", "isotope": "59Co", "quadrupole_coupling_size_MHz": 15.5, "highest_NQR_line_MHz": 3.19}, "Co4": {"Vzz_1e21_V_per_m2": -1.68, "asymmetry": 0.07, "Vzz_axis": "at 58° to its shortest bond (to P)", "isotope": "59Co", "quadrupole_coupling_size_MHz": 17.1, "highest_NQR_line_MHz": 3.66}, "Co5": {"Vzz_1e21_V_per_m2": -2.22, "asymmetry": 0.08, "Vzz_axis": "towards a neighbouring P", "isotope": "59Co", "quadrupole_coupling_size_MHz": 22.6, "highest_NQR_line_MHz": 4.84}, "P1": {"Vzz_1e21_V_per_m2": -2.83, "asymmetry": 0.3}, "P2": {"Vzz_1e21_V_per_m2": -2.41, "asymmetry": 0.26}, "P3": {"Vzz_1e21_V_per_m2": -0.2, "asymmetry": 0.01}}}, "structure": {"cell": {"a": 11.65, "b": 3.62, "c": 10.139}, "sites": [["Yb", "4c", 0.2027, 0.25, 0.0824], ["Co", "4c", 0.1745, 0.25, 0.7799], ["Co", "4c", 0.198, 0.25, 0.3808], ["Co", "4c", 0.4337, 0.25, 0.9656], ["Co", "4c", 0.4875, 0.25, 0.595], ["Co", "4c", 0.4868, 0.25, 0.2086], ["P", "4c", 0.1149, 0.25, 0.5799], ["P", "4c", 0.3656, 0.25, 0.7686], ["P", "4c", 0.3914, 0.25, 0.3994]], "relaxed_in": "r²SCAN", "starting_structure": "a calculated one from the Materials Project"}, "ground_state": {"method": "r²SCAN", "program": "dft", "energy_above_hull_meV_per_atom": 0, "magnetic_order": "ferromagnetic"}, "notes_on_the_results": {"notes": ["In 10²¹ V/m², Vzz comes out as −4.16 (asymmetry 0.49) at Yb. That isn't given as a value, since the f shell may be partly filled, and this calculation can't be relied on for which of its orbitals are filled.", "By Löwdin's projections, Co3's d orbitals hold 8.03 electrons, and dxy + dx²−y² − (dxz + dyz)/2 − dz² is +0.06, with z along the axis of Vzz; Co4's d orbitals hold 7.98 electrons, and dxy + dx²−y² − (dxz + dyz)/2 − dz² is 0.00, with z along the axis of Vzz; Co5's d orbitals hold 7.88 electrons, and dxy + dx²−y² − (dxz + dyz)/2 − dz² is +0.02, with z along the axis of Vzz. These counts move charge from anions to cations, so they compare only between sites with like neighbours, and to about 0.03 electron. A positive imbalance makes Vzz more positive, but uneven p orbitals, which aren't counted, often outweigh it.", "At P1, P2 and P3, a coarser mesh of k-points may change the gradient by up to a quarter, or by 0.04 × 10²¹ V/m² where it is small.", "The remaining notes are on the crystal's structure and ground state.", "Spin–orbit coupling takes the ground state's density of states at the Fermi level from 0.58 to 0.78 per eV per atom. So large a change may come from a sharp peak, and is then unreliable."]}, "run_times": {"this_property": ["r²SCAN single point with electric field gradients (36 atoms, 240 k-points, spin-polarised): 25 min on 32 vCPUs (Intel Xeon).", "r²SCAN single point with electric field gradients (36 atoms, 120 k-points, spin-polarised): 12 min on 16 vCPUs (Intel Xeon).", "r²SCAN single point (36 atoms, 240 k-points, spin-polarised): 7.2 min on 16 vCPUs (AMD EPYC).", "Together these used 19 vCPU-hours."]}}